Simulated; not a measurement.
{"formula": "Sr3SiO5", "space_group": "I4/mcm", "property": "electronic permittivity and Born charges", "method": {"name": "HSE06 perturbation theory, with the ions held, on the structure from r²SCAN", "program": "dft", "known_error": "In our tests of HSE06 on 19 crystals without moments, the electronic permittivity was typically 2% from the measured one, and at worst 35% too low."}, "notes": ["The indices and the reflectance, at normal incidence, hold well below the gap and above the vibrations, and the polarisability is by Clausius and Mossotti's relation. A single permittivity is a mean over directions, and the single index and the reflectance follow from the mean electronic permittivity. The principal indices are listed lowest first, and the birefringence is their spread.", "Tensors have x along a and y in the plane of a and b, and a Born tensor is that of the atom at its site's listed position, with a row for each direction of the field. An element's sites are numbered in the structure's order.", "The structure's stability wasn't tested in HSE06.", "The remaining notes are on the crystal's structure and ground state.", "The gap in r²SCAN is typically 20 to 30% too narrow, by our tests."], "values": {"electronic_permittivity": 3.15, "refractive_index": 1.78, "principal_refractive_indices": [1.776, 1.776, 1.776], "birefringence": 0.001, "reflectance_below_the_gap": 0.078, "electronic_polarisability_Å3_per_formula_unit": 12.7, "electronic_permittivity_tensor": [[3.15, 0, 0], [0, 3.15, 0], [0, 0, 3.16]], "born_charges_e": [{"site": "Sr1", "mean": 2.52, "tensor": [[2.47, 0, 0], [0, 2.47, 0], [0, 0, 2.61]]}, {"site": "Sr2", "mean": 2.49, "tensor": [[2.55, -0.04, 0], [-0.04, 2.55, 0], [0, 0, 2.36]]}, {"site": "Si", "mean": 2.87, "tensor": [[2.7, 0, 0], [0, 2.7, 0], [0, 0, 3.21]]}, {"site": "O1", "mean": -2.36, "tensor": [[-2.42, 0.13, 0], [-0.13, -2.42, 0], [0, 0, -2.24]]}, {"site": "O2", "mean": -2.0, "tensor": [[-1.96, -0.23, -0.31], [-0.23, -1.96, -0.31], [-0.32, -0.32, -2.08]]}]}, "measured": ["Measured on Sr3SiO5 (P4/ncc): refractive index 1.795 (at 589 nm, greatest principal value).", "Measured on Sr3SiO5 (P4/ncc): refractive index 1.785 (at 589 nm, least principal value)."], "structure": {"cell": {"a": 6.868, "c": 10.816}, "sites": [["Sr", "4a", 0, 0, 0.25], ["Sr", "8h", 0.1817, 0.6817, 0], ["Si", "4b", 0, 0.5, 0.25], ["O", "4c", 0, 0, 0], ["O", "16l", 0.1331, 0.6331, 0.3421]], "relaxed_in": "r²SCAN", "starting_structure": "a calculated one from the Materials Project"}, "ground_state": {"method": "r²SCAN", "program": "dft", "energy_above_hull_meV_per_atom": 11, "magnetic_order": "none"}, "notes_on_the_results": {"notes": ["The remaining notes are on the crystal's structure and ground state.", "Another structure of this formula, a measured one (COD 4001112) in space group P4/ncc, lies 5 meV per atom below the crystal."]}, "run_times": {"this_property": ["HSE06 single point (18 atoms, 16 k-points): 12 s on 16 vCPUs (AMD EPYC).", "HSE06 DFPT permittivity and Born charges with their ground state (18 atoms, 16 k-points): 2.2 min on 16 vCPUs (AMD EPYC).", "Together these used 39 vCPU-minutes."]}}